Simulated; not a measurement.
{"formula": "Ca3ScTe4", "space_group": "Cmmm", "property": "magnetic ground state among collinear orders", "method": {"name": "r²SCAN+rVV10", "program": "dft", "known_error": "On metals with no moment on V to Ni or in an f shell in our tests, it told rightly whether a magnet has a net moment or is an antiferromagnet in 4 of 7, gave moments to 7 of 18 that have no magnetic order, and made weak magnets' moments several times too large. Its competing phases and elements may have used any of our builds. Put on one zero, their energies agreed within 0.13 meV per atom in nine of ten, but about one magnetic run in fifty ended in another state."}, "notes": ["The moments are spins alone, and a site's is that within a sphere whose radius is about 0.4 of its atom's shortest bond.", "The values with spin–orbit coupling rest on a further run, with no atom moved and the spins started along c. All the others leave it out.", "The polarisation is averaged over about 0.1 eV."], "caution": "Some of these results are doubtful; see the notes after them.", "structure": {"cell": {"a": 8.809, "b": 12.408, "c": 4.369}, "sites": [["Ca", "2a", 0, 0, 0], ["Ca", "4f", 0.25, 0.25, 0.5], ["Sc", "2b", 0.5, 0, 0], ["Te", "4h", 0.2629, 0, 0.5], ["Te", "4i", 0, 0.2572, 0]], "relaxed_in": "r²SCAN+rVV10", "starting_structure": "a calculated one from the Alexandria database"}, "values": {"magnetic_order": "ferromagnetic", "kind_of_order_is_decided_in_this_method": false, "net_moment_μB_per_formula_unit": 0.22, "magnetisation_T": 0.011, "site_moments_μB": {"Sc": 0.15}, "spin_polarisation_at_fermi_level_percent": 14, "with_spin_orbit": {"sizes_of_spin_moments_μB": {"Sc": 0.24}, "net_spin_moment_μB_per_formula_unit": 0.41}, "without_it_on_the_same_k_points": {"sizes_of_spin_moments_μB": {"Sc": 0.24}, "net_spin_moment_μB_per_formula_unit": 0.41}, "list_of_orders": [{"order": "spins opposed in half of the Sc–Sc pairs at 7.61 Å", "energy_meV_per_magnetic_atom": -0.1}, {"order": "parallel spins", "energy_meV_per_magnetic_atom": 0}, {"order": "no moments", "energy_meV_per_magnetic_atom": 5.7}]}, "ground_state": {"method": "r²SCAN+rVV10", "program": "dft", "energy_above_hull_meV_per_atom": 53}, "notes_on_the_results": {"notes": ["By their coarse meshes of k-points, the list's energies can be several meV off.", "The magnetic order is undecided, since the lowest states are too close to rank with confidence. The values are for one of them. DFT often gives a metal weak moments that the real one lacks, so this one's may not be real.", "No state is clearly lower than this one, of those found from seven collinear starts. The list's distances and energies, per Sc, are from rougher runs with fewer k-points, on the structure relaxed from parallel spins. With the full k-points, and relaxed only where that promised a gain, the best other state lies 2.9 meV per Sc higher. One rougher run, whose opposed spins are slight within the atomic spheres, ended 1.2 meV per Sc above parallel spins, and isn't counted among the other states.", "Its states at the Fermi level have no value with spin–orbit coupling, since the ground state and the further runs with it and without it don't all have the same net moment, which may or may not be the coupling's doing."]}}